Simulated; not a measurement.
{"material": "La on InAs(001)", "family": "semiconductors under one contact", "design": {"semiconductor": "InAs", "face": "(001)", "contact": "La"}, "name": "La on InAs(001)", "semiconductor": "InAs", "semiconductor_face": "(001)", "contact": "La", "contact_structure": "fcc", "contact_space_group": "Fm-3m", "spin": "none, so any magnetic order is left out", "terminating_element": null, "segregated_element": null, "method": "Periodic cells of alternating semiconductor and contact, each with two interfaces and its own orientation of the contact, which takes the strain. The learned potential PET-MAD chose each cell's endings and arrangement. Our DFT code then relaxed all but the semiconductor's middle in r²SCAN (PAW, 480 eV). A barrier joins r²SCAN's Fermi level to the bulk's HSE06 band edges through the electrostatic potential in that middle, with spin–orbit coupling in the valence edge. It and the interface energy are means of the cell's two interfaces. The interface energy is against the bulk semiconductor and the strained contact, whose strain energy is the learned potential's, at the chemical potentials given, which are in the middle of any range that is left free, and against the pure element for any added atoms. That with no reservoir has each cell at the potentials that favour it least, of those that the two crystals allow. A relaxation has settled once its forces are under 0.12 eV/Å and the next step promises under 0.03 eV, or once they are under 0.35 eV/Å and two steps have gained under 0.03 eV.", "check_against_measurements": {"summary": "The calculated electron barriers were compared with 84 published values, for cleanly laid metals and a few silicides on 16 semiconductors, and their difference between two semiconductors under one contact was 0.42 eV off (root mean square), or 0.38 eV without two partly finished cases. Diamond, SiC, GaN and ZnO were then set aside, as their barriers had been 0.6 to 1.2 eV off in separate checks of changing the contact, and on the other eleven it was 0.30 eV off, against 0.58 eV for predicting none, with barriers that were 0.16 eV too low on average, and nearly 0.4 eV on ZnS, ZnTe and CdTe. The difference between two contacts on one III–V crystal was worse than predicting none, and so was that between two nitrides or other such compounds on Si or Ge. On Ge, counting a later comparison, six of the seven contacts that were calculated under 0.35 eV measure 0.49 to 0.60. The ordered alloys, InAs, GaSb, AlSb, AlP, BP, BAs, BeTe, CdSe, the polar faces of CdS, compound contacts on any of these but Si and Ge, hole barriers, interface energies and the effect of changing the face are unchecked.", "properties": {"electron barrier": {"bar": "missed, with an error in a change of 0.42 eV, against a bar of 0.40 and 1.50 for predicting no change, once two partly finished cases are counted", "least_change_taken_as_resolved": "0.45 eV"}}, "failed": {"a barrier's change between two contacts on one III–V crystal": "an error in a change of 0.22 eV, against a bar of 0.40 and 0.17 for predicting no change", "a barrier's change between two nitrides or other such compounds on Si or Ge": "an error in a change of 0.36 eV, against a bar of 0.40 and 0.26 for predicting no change"}}, "notes": ["arsenic's chemical potential is against its layers as r²SCAN relaxed them, which lie much further apart than in grey arsenic", "every interface is clean and at 0 K; the search lets the outer 3 to 4 Å of each crystal mix, which for a reactive metal can take up most or all of the contact, as that may be only 11 Å thick", "the search is short and can miss the lowest arrangement, and the barriers have no image lowering or band bending", "the k-mesh is shifted to leave out the zone's centre, so states at a band's very edge aren't sampled; a negative barrier means that the Fermi level lies in the band, and its size is rough", "VASP supplied the band edges' small steps from the k-mesh to the true extrema, and the spin–orbit shift"], "caution": "Some of these results are doubtful; see the notes after them.", "electron_barrier_eV": -0.83, "hole_barrier_eV": 1.08, "hse06_band_gap_eV": 0.25, "interface_energy_J_per_m2": -4.65, "interface_energy_with_no_reservoir_J_per_m2": -4.4, "values_are": "means over the cells", "cells_without_a_result": 0, "barrier_standard_error_eV": 0.27, "barrier_standard_error_is": "from the difference between a cell's two interfaces", "chemical_potentials_against_the_elements_eV": {"In": -0.39, "As": -0.39, "La": 0.0}, "cells": [{"contact_face": "(100)", "contact_strains_percent": [3.4, 3.4], "area_angstrom2": 74.6, "formula": "As37In31La28", "electron_barrier_eV": -0.83, "hole_barrier_eV": 1.08, "interface_energy_J_per_m2": -4.65, "rough_electron_barriers_at_the_semiconductors_upper_and_lower_faces_from_the_field_in_its_middle_eV": [-1.1, -0.56], "k_mesh": [4, 4, 1], "largest_force_eV_per_angstrom": 0.1, "relaxation_settled": true, "thickest_mixed_layer_angstrom": 9.2, "contact_atoms": 28, "contact_atoms_over_3.6_angstrom_from_the_semiconductors": 0, "structure_from_the_learned_potential": {"lattice_angstrom": [[8.638, 0.0, 0.0], [0.0, 8.638, 0.0], [-1.26, 0.655, 37.871]], "species": ["As", "As", "As", "In", "In", "La", "La", "In", "La", "La", "As", "As", "La", "As", "La", "La", "As", "As", "La", "La", "In", "In", "In", "In", "As", "As", "As", "As", "In", "In", "In", "In", "As", "As", "As", "As", "In", "In", "In", "In", "As", "As", "As", "As", "In", "In", "In", "In", "As", "As", "As", "As", "In", "In", "In", "In", "As", "As", "As", "As", "In", "In", "In", "In", "As", "As", "As", "As", "La", "La", "La", "La", "In", "In", "As", "As", "As", "La", "La", "La", "La", "La", "In", "In", "As", "La", "La", "La", "La", "La", "As", "La", "La", "La", "La", "La"], "cartesian_positions_angstrom": [[8.153, -0.838, -17.694], [2.934, 1.308, -18.404], [1.679, 4.169, -16.43], [5.163, 6.818, -15.584], [5.957, 2.58, -15.553], [7.79, -0.072, -14.707], [2.923, 1.231, -15.255], [0.076, 3.011, -14.401], [3.176, 4.836, -13.881], [7.488, 5.75, -12.904], [1.596, 7.471, -13.288], [3.632, 2.306, -12.554], [4.512, -0.451, -12.488], [4.792, 5.488, -11.414], [5.621, 2.731, -10.447], [1.021, 1.652, -11.441], [7.206, 0.007, -11.432], [8.274, 4.281, -10.491], [2.02, 6.233, -10.364], [6.447, 6.619, -9.197], [3.753, 0.153, -8.91], [3.76, 4.347, -8.261], [0.71, 0.016, -8.419], [0.838, 4.137, -8.123], [4.276, 6.688, -7.011], [4.349, 2.076, -7.01], [0.007, 6.455, -6.964], [-0.001, 2.026, -6.871], [6.478, 2.16, -5.344], [6.478, 6.478, -5.344], [2.16, 2.16, -5.344], [2.16, 6.478, -5.344], [6.478, 4.319, -3.818], [6.478, 0.0, -3.818], [2.16, 4.319, -3.818], [2.16, 0.0, -3.818], [0.0, 0.0, -2.29], [0.0, 4.319, -2.29], [4.319, 0.0, -2.29], [4.319, 4.319, -2.29], [0.0, 2.16, -0.764], [0.0, 6.478, -0.764], [4.319, 2.16, -0.764], [4.319, 6.478, -0.764], [2.16, 6.478, 0.764], [2.16, 2.16, 0.764], [6.478, 6.478, 0.764], [6.478, 2.16, 0.764], [2.16, 0.0, 2.29], [2.16, 4.319, 2.29], [6.478, 0.0, 2.29], [6.478, 4.319, 2.29], [4.319, 4.319, 3.818], [4.319, 0.0, 3.818], [0.0, 4.319, 3.818], [0.0, 0.0, 3.818], [4.319, 6.478, 5.344], [4.319, 2.16, 5.344], [0.0, 6.478, 5.344], [0.0, 2.16, 5.344], [6.54, 2.137, 6.853], [6.513, 6.473, 6.81], [2.077, 2.177, 6.857], [2.137, 6.56, 6.843], [2.129, 4.414, 8.596], [2.161, 0.046, 8.751], [6.486, 4.366, 8.626], [6.506, 8.505, 8.59], [4.348, 6.509, 9.458], [4.277, 2.278, 9.216], [0.121, 6.438, 9.805], [8.374, 2.021, 10.066], [3.662, 6.04, 12.67], [2.318, 3.682, 11.72], [-0.304, 4.437, 12.002], [5.686, 1.334, 11.567], [0.318, -0.121, 12.126], [6.408, 7.591, 13.144], [5.703, 3.728, 13.213], [3.048, 0.614, 12.68], [0.834, 6.259, 14.056], [8.376, 2.145, 14.151], [2.804, 3.535, 14.869], [5.185, 0.896, 15.538], [7.059, 5.366, 15.556], [0.605, 4.263, 17.436], [5.398, 3.554, 17.258], [2.136, 0.987, 16.711], [7.481, -0.667, 17.292], [4.177, 6.342, 16.095], [1.846, 6.913, 17.899], [6.222, 5.713, 20.821], [3.023, 4.644, 19.936], [7.475, 2.627, 20.119], [4.165, 0.322, 19.352], [0.992, 7.728, 20.678]]}, "structure_relaxed_in_r2scan": {"lattice_angstrom": [[8.638, 0.0, 0.0], [0.0, 8.638, 0.0], [-1.177, 0.528, 38.285]], "species": ["As", "As", "As", "In", "In", "La", "La", "In", "La", "La", "As", "As", "La", "As", "La", "La", "As", "As", "La", "La", "In", "In", "In", "In", "As", "As", "As", "As", "In", "In", "In", "In", "As", "As", "As", "As", "In", "In", "In", "In", "As", "As", "As", "As", "In", "In", "In", "In", "As", "As", "As", "As", "In", "In", "In", "In", "As", "As", "As", "As", "In", "In", "In", "In", "As", "As", "As", "As", "La", "La", "La", "La", "In", "In", "As", "As", "As", "La", "La", "La", "La", "La", "In", "In", "As", "La", "La", "La", "La", "La", "As", "La", "La", "La", "La", "La"], "cartesian_positions_angstrom": [[8.127, -0.79, -17.937], [2.849, 1.367, -18.582], [1.59, 4.223, -16.433], [5.09, 6.883, -15.778], [5.842, 2.486, -15.858], [7.801, -0.052, -14.924], [2.781, 1.332, -15.382], [-0.104, 3.066, -14.531], [3.149, 4.957, -13.984], [7.518, 5.885, -12.958], [1.546, 7.498, -13.248], [3.493, 2.404, -12.615], [4.418, -0.356, -12.752], [4.872, 5.603, -11.575], [5.618, 2.814, -10.658], [0.915, 1.601, -11.489], [7.053, 0.155, -11.789], [8.302, 4.396, -10.516], [2.224, 6.196, -10.254], [6.55, 6.862, -9.354], [3.72, 0.151, -8.71], [3.801, 4.215, -8.282], [0.651, -0.001, -8.533], [0.8, 4.159, -8.072], [4.288, 6.582, -6.991], [4.324, 2.041, -6.87], [0.008, 6.477, -6.914], [0.019, 1.995, -6.855], [6.478, 2.16, -5.344], [6.478, 6.478, -5.344], [2.16, 2.16, -5.344], [2.16, 6.478, -5.344], [6.478, 4.319, -3.818], [6.478, 0.0, -3.818], [2.16, 4.319, -3.818], [2.16, 0.0, -3.818], [0.0, 0.0, -2.29], [0.0, 4.319, -2.29], [4.319, 0.0, -2.29], [4.319, 4.319, -2.29], [0.0, 2.16, -0.764], [0.0, 6.478, -0.764], [4.319, 2.16, -0.764], [4.319, 6.478, -0.764], [2.16, 6.478, 0.764], [2.16, 2.16, 0.764], [6.478, 6.478, 0.764], [6.478, 2.16, 0.764], [2.16, 0.0, 2.29], [2.16, 4.319, 2.29], [6.478, 0.0, 2.29], [6.478, 4.319, 2.29], [4.319, 4.319, 3.818], [4.319, 0.0, 3.818], [0.0, 4.319, 3.818], [0.0, 0.0, 3.818], [4.319, 6.478, 5.344], [4.319, 2.16, 5.344], [0.0, 6.478, 5.344], [0.0, 2.16, 5.344], [6.524, 2.125, 6.898], [6.51, 6.443, 6.848], [2.104, 2.165, 6.87], [2.138, 6.511, 6.852], [2.118, 4.339, 8.625], [2.16, 0.026, 8.626], [6.486, 4.376, 8.666], [6.496, 8.487, 8.639], [4.324, 6.452, 9.445], [4.333, 2.196, 9.396], [0.087, 6.482, 9.812], [8.433, 2.071, 10.024], [3.646, 6.281, 12.496], [2.361, 3.793, 11.803], [-0.318, 4.479, 12.008], [5.871, 1.534, 11.746], [0.399, -0.104, 12.059], [6.401, 7.628, 13.103], [5.622, 3.977, 13.275], [3.085, 0.796, 12.876], [0.866, 6.281, 14.047], [8.26, 2.071, 14.124], [2.725, 3.5, 14.998], [5.206, 0.864, 15.645], [7.052, 5.456, 15.631], [0.562, 4.212, 17.378], [5.348, 3.597, 17.284], [2.156, 0.856, 16.933], [7.55, -0.708, 17.446], [4.098, 6.321, 16.123], [1.89, 6.82, 18.187], [6.235, 5.662, 21.11], [2.898, 4.588, 20.153], [7.548, 2.608, 20.349], [4.247, 0.388, 19.538], [1.046, 7.67, 20.935]]}}], "notes_on_the_results": {"notes": ["in cell 1 the two interfaces together are rich in the semiconductor's anions, as the search could choose among a face's endings and add atoms; a real contact with fewer to draw on could have another barrier", "in cell 1 none of the contact's atoms is clear of the semiconductor's, so the Fermi level is the reacted layer's, which needn't be a metal", "at electron barriers under 0.11 eV the Fermi level is inside r²SCAN's own conduction band, whose electrons may hold the barrier up", "in its cell the two crystals have mixed, so the interface isn't abrupt: the barrier there is that of the mixed layer found, and not of the contact's own crystal and face, and the interface energy includes the heat of that reaction, as far as this thin cell and short search let it go", "the search could add or remove atoms at the chemical potentials given, as if from a reservoir, and the interface energy includes what that gained; had the two crystals been their only source, with pure elements left over, the same cells would give −4.40 J/m², or less if those elements reacted in turn", "in cell 1 the thin contact has sheared, changed its structure or lost its order, as most atoms in its middle have left its crystal's sites, and the interface energy includes what that gained"]}, "run_times": ["structure search with the learned potential PET-MAD, 2 runs (80 to 96 atoms): 405 to 499 s each on 16 vCPUs (AMD EPYC).", "r²SCAN relaxation in our DFT code (96 atoms): 210 s on 16 vCPUs (Intel Xeon).", "r²SCAN single point in our DFT code (96 atoms): 985 s on 16 vCPUs (Intel Xeon)."]}